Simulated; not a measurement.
{"formula": "La3SnAs", "space_group": "Pnma", "property": "Bader charges", "method": {"name": "r²SCAN+rVV10, with Bader's analysis of the density", "program": "our DFT code", "known_error": "In our tests on over 100 crystals, our DFT code's and VASP's mean charges of an element differed by 0.01 e in the median, and by about 0.3 e at most, in perchlorates, where our DFT code's match a calculation with all the electrons."}, "notes": ["Sites are numbered by element in the order of the structure's list, and are given only where an element's atoms differ by 0.05 e or more.", "A Bader charge is not an oxidation state: in a salt it's usually smaller, and in an alloy it also counts how the atoms share the space.", "Our own script averages the atoms' charges, and gives any maximum of the density on a bond between two like atoms of a non-metal or metalloid to those atoms.", "Electrons between the atoms, as in an electride, count as an atom's unless the density has a maximum there.", "The values leave out spin–orbit coupling."], "caution": "The crystal's structure or ground state is in some doubt; see the notes after the results.", "values": {"mean_charges_e": {"La": 1.25, "Sn": -1.92, "As": -1.82}, "charges_of_unlike_sites_e": {"La1": 1.27, "La2": 1.15, "La3": 1.31}, "mean_basin_volumes_Å3": {"La": 27.1, "Sn": 44.4, "As": 34.0}}, "structure": {"cell": {"a": 8.683, "b": 4.575, "c": 16.091}, "sites": [["La", "4c", 0.0177, 0.25, 0.1086], ["La", "4c", 0.1391, 0.25, 0.5288], ["La", "4c", 0.3217, 0.25, 0.7792], ["Sn", "4c", 0.4014, 0.25, 0.1818], ["As", "4c", 0.1932, 0.25, 0.9473]], "relaxed_in": "r²SCAN+rVV10", "starting_structure": "a calculated one from the Alexandria database"}, "ground_state": {"method": "r²SCAN+rVV10", "program": "our DFT code", "energy_above_hull_meV_per_atom": 45, "magnetic_order": "ferromagnetic", "kind_of_order_is_decided_in_this_method": false}, "notes_on_the_results": {"notes": ["The remaining notes are on the crystal's structure and ground state.", "DFT often gives a metal weak moments that the real one lacks, so this one's may not be real."]}, "run_times": {"this_property": ["Our DFT code, r²SCAN+rVV10 single point with Bader charges (20 atoms, 162 k-points, spin-polarised): 3.5 min on 16 vCPUs (Intel Xeon)."]}}